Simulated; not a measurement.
{"formula": "Y4CuAl", "space_group": "C2/c", "property": "plasma frequency and Fermi velocity", "method": {"name": "r²SCAN", "program": "The DFT code and BoltzTraP2 26.3.1", "known_error": "In our tests on 28 metals, its plasma frequencies missed the measured ones by 13% in the median and were mostly too high, most of all in the magnets Fe and FeSn, at 1.7 and 2.6 times the measured."}, "notes": ["BoltzTraP2 interpolated the bands from 490 irreducible k-points. The sums over the Fermi surface are at 300 K, without spin–orbit coupling. The plasma frequency is Drude's, unscreened. All electrons are taken to have one mean free path λ, which isn't calculated. Correlations that make electrons heavier are left out.", "These are the figures of the magnetic order that is given, and can change much with that order.", "The remaining notes are on the crystal's structure and ground state.", "r²SCAN can give a metal moments that are too large, or that the real one lacks, and can choose the wrong order."], "caution": "The crystal's structure or ground state is in some doubt; see the notes after the results.", "structure": {"cell": {"a": 8.932, "b": 13.658, "c": 6.208, "beta": 120.25}, "sites": [["Y", "8f", 0.1221, 0.1843, 0.0877], ["Y", "8f", 0.2126, 0.432, 0.3086], ["Cu", "4e", 0, 0.0019, 0.25], ["Al", "4e", 0, 0.6265, 0.25]], "relaxed_in": "r²SCAN", "starting_structure": "a calculated one from the Alexandria database"}, "values": {"plasma_frequency_eV": 2.09, "rms_fermi_velocity_1e5_m_per_s": 2.32, "resistivity_times_mean_free_path_1e-16_ohm_m2": 28.3, "lowest_plasma_frequency_eV": 1.39, "highest_plasma_frequency_eV": 3.03, "resistivity_times_mean_free_path_along_best_axis_1e-16_ohm_m2": 14.2, "resistivity_times_mean_free_path_along_worst_axis_1e-16_ohm_m2": 56.0, "spin_polarisation_of_current_percent": 6}, "ground_state": {"method": "r²SCAN", "program": "dft", "energy_above_hull_meV_per_atom": 101, "magnetic_order": "ferromagnetic", "kind_of_order_is_decided_in_this_method": false}, "notes_on_the_results": {"notes": ["The plasma frequency is 3.03 eV at 8° from c, 1.40 along b and 1.39 at 8° from the normal to the bc plane, with a root mean square of 2.09.", "The resistivity times λ is 14.2 × 10⁻¹⁶ Ω m² at 6° from c, 55.3 at 6° from the normal to the bc plane and 56.0 along b, with a harmonic mean of 28.3.", "The mean plasma frequency is 1.52 eV for the majority spin and 1.43 eV for the minority spin, which add in squares. In these sums the two spins have 0.52 and 0.32 states per eV and atom, with root-mean-square velocities of 2.14 and 2.60 × 10⁵ m/s. With one relaxation time, the current's spin polarisation is 6%, in favour of the majority spin.", "The remaining notes are on the crystal's structure and ground state.", "Started from a learned potential's guess instead, DFT relaxes the crystal into another form, with space group C2/c and 26.94 Å³ per atom, which is 6 meV per atom lower, and which the energy above the hull doesn't count.", "The magnetic order is undecided, since a rougher run with opposed spins, which are slight within the atomic spheres, ended near or below parallel spins and wasn't followed up."]}, "run_times": {"this_property": ["r²SCAN single point with band energies, 5 runs (12 atoms, 288 k-points, spin-polarised): from 56 s (bands at 490 k-points) to 2.6 min (bands at 320 k-points) on 16 vCPUs, summing to 8.0 min.", "BoltzTraP2, band interpolation and Boltzmann transport, 3 runs (12 atoms, 20 bands): from 5 s (77 irreducible k-points) to 7 s (490 irreducible k-points) on 4 vCPUs (AMD EPYC), summing to 18 s.", "Together these used 2.1 vCPU-hours."]}}